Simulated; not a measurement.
{"formula": "HgIn2Se3S", "space_group": "P1", "property": "effective masses", "method": {"name": "r²SCAN+rVV10 without spin–orbit coupling or phonons, as the bare bands' conductivity masses, averaged over each edge's carriers at 300 K", "program": "The DFT code and BoltzTraP2 26.3.1", "known_error": "In our tests against HSE06 with spin–orbit coupling, r²SCAN's mean masses were 8% off for the electrons of 12 semiconductors and 13% off for the holes of nine, which were mostly too light."}, "notes": ["A carrier's mass is the harmonic mean over directions.", "The distance to the next band is the least at one k-point, among the states within 0.1 eV of the edge.", "Spin–orbit coupling on its heavy atoms can change the masses markedly.", "The remaining notes are on the crystal's structure and ground state.", "Without spin–orbit coupling, a narrow gap in r²SCAN+rVV10 of a compound of Sb, Te, Hg or Tl can be too wide as well as too narrow."], "structure": {"cell": {"a": 5.815, "b": 5.837, "c": 7.047, "alpha": 65.5, "beta": 65.67, "gamma": 89.54}, "sites": [["Hg", "1a", 0, 0, 0], ["In", "1a", 0.2484, 0.7509, 0.5065], ["In", "1a", 0.4924, 0.5039, 1.0007], ["Se", "1a", 0.0859, 0.1399, 0.2827], ["Se", "1a", 0.6266, 0.5799, 0.2812], ["Se", "1a", 0.8568, 0.3732, 0.7209], ["S", "1a", 0.3952, 0.8861, 0.7366]], "relaxed_in": "r²SCAN+rVV10", "starting_structure": "a calculated one from the Open Quantum Materials Database"}, "values": {"electron_mass_mₑ": 0.14, "electron_masses_by_direction_mₑ": {"at 20° from a": 0.12, "at 13° from [011]": 0.13, "at 16° from [11−1]": 0.18}, "electron_density_of_states_mass_mₑ": 0.13, "effective_density_of_conduction_states_at_300_K_per_cm3": 1.2e+18, "conduction_bottom_at": "Γ", "distance_to_the_next_conduction_band_eV": 1.86, "hole_mass_mₑ": 0.73, "hole_masses_by_direction_mₑ": {"at 18° from c": 0.52, "at 4° from [1−10]": 0.72, "along [11−1]": 1.2}, "hole_density_of_states_mass_mₑ": 1.4, "effective_density_of_valence_states_at_300_K_per_cm3": 4.1e+19, "valence_top_at": "Γ", "distance_to_the_next_valence_band_eV": 0.01}, "ground_state": {"method": "r²SCAN+rVV10", "program": "dft", "energy_above_hull_meV_per_atom": 16, "magnetic_order": "none"}, "run_times": {"this_property": ["r²SCAN+rVV10 single point with band energies, 5 runs (7 atoms, 4×4×4 k-mesh): from 7 s (bands at 148 k-points) to 23 s (bands at 271 k-points) on 16 vCPUs, summing to 74 s.", "BoltzTraP2, band interpolation and Boltzmann transport (7 atoms, 4 bands, 687 irreducible k-points): 14 s on 4 vCPUs (AMD EPYC).", "Together these used 21 vCPU-minutes."]}}